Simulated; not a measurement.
{"property": "hyperfine couplings of a paramagnetic defect, as ESR and ENDOR would see them", "host": "zinc-blende GaP", "formula": "GaP", "defect": "Tc on a site of Ga", "symbol": "Tc_Ga", "charge": -1, "spin_S": "1/2", "method": "Every coupling is calculated by DFT, and not measured, in the plane-wave PAW program VASP 6.6.1 (a patched build), with the tensors as in Szász, Hornos, Marsman and Gali (Phys. Rev. B 88, 075202). Each is under its method's name: the screened hybrid HSE06; DD-PBE0, an unscreened hybrid with a share of 1/ε∞ = 0.107 of exact exchange (with ε∞ from r²SCAN in our DFT code); the meta-GGA r²SCAN; or the GGA PBEsol. With less exact exchange a trapped carrier tends to spread further. The cell has 216 sites, on r²SCAN's lattice from our DFT code, with one mean-value k-point, a cutoff of 400 eV and the PAW files Ga_GW, P_GW and Tc_sv_GW. The starting structure and the spin came from an earlier search over sites, shapes and spins, in r²SCAN and HSE06 in our DFT code. HSE06 relaxed it at that spin, aiming at forces under 0.05 eV/Å. Each method was then made self-consistent at that one structure and spin, from HSE06's orbitals. To show the one k-point's error, which is probably smaller in the hybrids, PBEsol was also run on a 2×2×2 Monkhorst–Pack mesh. The contact term includes VASP's perturbative term for the core's polarisation at Tc, which VASP finds with a GGA's potential in every method. It leaves out the frozen core's polarisation at Ga and P. No quadrupole coupling is given for Ga, as the field gradient there depends too much on the PAW file or on spin–orbit coupling. The calculation is scalar-relativistic, with no spin–orbit coupling, and so has no g shift and no orbital term. It has no vibrations either. Nuclear spins, moments and abundances are from EasySpin's table, after Stone (IAEA INDC(NDS)-0658 and 0650).", "lab_check": "For transition-metal guests' own nuclei, the method missed its check against 28 measured couplings: HSE06's median error in a coupling's size was 39%, with 8 within 30%. DD-PBE0's was 39%, r²SCAN's 51% and PBEsol's 48%. Even the 16 d³ and d⁵ ions of V to Fe, which have little orbital moment, were all too small in size in HSE06, by 30 to 57%. The 5 d⁷ and d⁸ ions of Co, Ni and Cu, whose orbital term is left out, were all too large, by 15 to 216%. For nuclei other than transition-metal guests' own, the method passed its check against 73 measured couplings of 45 centres: HSE06's median error in a coupling's size was 7%, with 65 within 30%. DD-PBE0's was 7%, r²SCAN's 10% and PBEsol's 19%. HSE06's median error in 16 measured quadrupole couplings' sizes was 8%, and 58 of 71 centres had the point group of their source's model. Signs weren't checked, and many of the measured values were read from abstracts or from others' tables. Another 8 measured centres have no finished calculation.", "known_error": "In tests in HSE06 on a few centres, the largest coupling of the atom with the most spin changed by up to 7% in a cell twice as large (5 centres, in SiC, AlN, Si₃N₄ and HfO₂), by up to 3% with a higher cutoff and finer grids (9 centres), and by under 1% when relaxed further (10). In the first two of those tests, weaker couplings changed by up to 11% and 6%. All of those were at the Γ point. For five more centres in smaller cells of InGaZnO₄, In₂O₃ and ZnO, three of them at a mean-value point, the higher cutoff and finer grids changed none by over 4%. In narrower gaps the spin reaches further, and the errors are larger: for Se⁺ in Si, in PBEsol, 512 sites on a mesh changed the nearest Si's coupling by about 20%, and a weaker one by over a factor of two. Each PAW file was tested on a few small radicals or free ions, against all-electron X2C in PySCF in the same functional, with the coupling's operator by our own code. Each isotope below has VASP's error in a for the worst test with s-like spin, and for the worst with pure p or d spin, whose a comes from polarisation alone, where there was such a test. Those errors are percentages of the all-electron HSE06 value, and a positive one lies on the side away from zero. With p or d spin, much of r²SCAN's and PBEsol's difference from HSE06 in a is this error in the core's treatment, so b and the atoms' spins compare the functionals more fairly. The field gradients weren't tested in that way. Quadrupole couplings of B, Zn, Ga, Ge and In may be somewhat off. Searching 47 defects again, with three times the random moves, found a state that was over 0.1 eV lower at 5 of their 154 stable charges (3%), all in oxides.", "definitions": "Couplings are for H = S·A·I, with the state's whole spin S, and include the sign of the isotope's magnetic moment. The isotropic part a is the contact term. The axial part b is half of the dipolar principal value of largest size, so an axial tensor has a + 2b along its axis and a − b across it. At g = 2, 28.0 MHz splits a line by 1 mT. Vzz is the electric field gradient's principal value of largest size, and η is |Vxx − Vyy|/|Vzz|. In the methods other than HSE06, b and Vzz are from the principal values whose axes lie nearest to HSE06's. An atom's spin is the net spin, in electrons, of all the space that is nearer to it than to any other atom, so a vacancy's is shared among its neighbours. The parts by angular momentum are those within its PAW sphere, which misses much of a diffuse orbital and can take in some of a neighbour's. Places are in Å from the defect's middle. They and the axes are in the Cartesian frame of the primitive cell below. A small v is a vacancy.", "notes": ["Spin lies in the d shell of Tc. Except in high-spin d⁵ and octahedral d³, the missing orbital term can change its couplings by up to a factor of three, or even their sign."], "structure_in_HSE06": {"in_words": "One Tc lies on a 4-fold site of Ga, with 4 P at 2.29 to 2.33 Å.", "atoms_as_element_x_y_z_spin": ["Tc 0.00 0.00 0.00 0.56", "P 1.38 1.20 1.38 0.03", "P 1.38 -1.38 -1.20 0.03", "P -1.20 -1.38 1.38 0.03", "P -1.35 1.35 -1.34 0.07"]}, "spin_on_all_atoms_by_element": {"HSE06": {"Ga": 0.19, "P": 0.25, "Tc": 0.56}, "DD-PBE0": {"Ga": 0.21, "P": 0.29, "Tc": 0.5}, "r²SCAN": {"Ga": 0.21, "P": 0.3, "Tc": 0.5}, "PBEsol": {"Ga": 0.25, "P": 0.34, "Tc": 0.42}, "PBEsol on the mesh": {"Ga": 0.23, "P": 0.35, "Tc": 0.42}}, "isotopes": {"⁹⁹Tc": {"I": "9/2", "γ/2π_MHz/T": 9.629, "Q_barn": -0.129, "natural_abundance_percent": 0.0, "tests_on_radicals": {"with pure d spin": {"all_electron_a_in_HSE06_MHz": -621, "VASP's_error_percent": {"HSE06": 1, "r²SCAN": 2, "PBEsol": 0}}}}, "⁶⁹Ga": {"I": "3/2", "γ/2π_MHz/T": 10.248, "Q_barn": 0.171, "natural_abundance_percent": 60.108, "tests_on_radicals": {"with s-like spin": {"all_electron_a_in_HSE06_MHz": 1783, "VASP's_error_percent": {"HSE06": 1, "r²SCAN": -4, "PBEsol": 1}}, "with pure p spin": {"all_electron_a_in_HSE06_MHz": -310, "VASP's_error_percent": {"HSE06": 6, "r²SCAN": 39, "PBEsol": 2}}, "VASP's_error_in_b_in_HSE06_percent": 3}}, "³¹P": {"I": "1/2", "γ/2π_MHz/T": 17.251, "natural_abundance_percent": 100.0, "tests_on_radicals": {"with s-like spin": {"all_electron_a_in_HSE06_MHz": 1159, "VASP's_error_percent": {"HSE06": 2, "r²SCAN": -4, "PBEsol": 3}}, "with pure p spin": {"all_electron_a_in_HSE06_MHz": 131, "VASP's_error_percent": {"HSE06": 14, "r²SCAN": -21, "PBEsol": 31}}, "VASP's_error_in_b_in_HSE06_percent": -1}}}, "about_the_shells": "No symmetry was imposed on the runs. The approximate point group has those of the crystal's operations that keep the nearby atoms within 0.07 Å (0.2 Å in a flexible network, if its bonds match), and the main spins and their couplings within 15%, in HSE06 or on a mesh if one was run. Spins and tensors are averaged over it, since the supercell and its k-point often have less symmetry than the defect. Where they split like nuclei by more than that, the group found is too low. A shell is the nuclei of one element that lie about as far from the defect's middle and whose principal values match within about 5% of the largest, by symmetry or by chance. Its values are their mean, and its place, neighbours and axis are those of one of them. Only the defect's own atoms, those with the most spin and the most strongly coupled are given, and none that lies nearly as close to the defect's image in the next cell. The values are for one frozen structure, whose spin can be gathered on fewer atoms than ESR finds. A real centre that hops or tunnels between like distortions shows their average, and one on another of the host's sites may differ.", "approximate_point_group": "C3v", "shells": [{"nucleus": "⁹⁹Tc", "count": 1, "role": "the defect's own and the one with the most spin in HSE06", "place_Å": "0.00 0.00 0.00", "neighbours": "4 P at 2.29 to 2.33 Å", "spin_on_each_atom": {"HSE06": 0.557, "DD-PBE0": 0.497, "r²SCAN": 0.499, "PBEsol": 0.419, "PBEsol on the mesh": 0.423}, "spin_in_its_sphere_in_HSE06": {"s": 0.003, "p": 0.016, "d": 0.409, "f": -0.001}, "isotropic_a_MHz": {"HSE06": -119, "DD-PBE0": -92.3, "r²SCAN": -125, "PBEsol": -42.5, "PBEsol on the mesh": -37.3}, "core's_part_of_a_in_HSE06_MHz": -39.7, "axial_b_MHz": {"HSE06": 106, "DD-PBE0": 100, "r²SCAN": 88.8, "PBEsol": 91.4, "PBEsol on the mesh": 90.1}, "principal_values_in_HSE06_MHz": [-225, -225, 92.8], "axis_of_b_in_HSE06": "0.58 -0.58 0.58", "quadrupole_coupling_eQVzz/h_MHz": {"HSE06": 43.6, "DD-PBE0": 40.2, "r²SCAN": 40.2, "PBEsol": 35.3, "PBEsol on the mesh": 36.2}, "η_in_HSE06": 0.0}, {"nucleus": "⁶⁹Ga", "count": 3, "place_Å": "2.78 -2.78 0.05", "from_the_nearest_atom_with_the_most_spin_Å": 3.93, "neighbours": "4 P at 2.34 to 2.37 Å", "spin_on_each_atom": {"HSE06": 0.034, "DD-PBE0": 0.035, "r²SCAN": 0.035, "PBEsol": 0.036, "PBEsol on the mesh": 0.034}, "spin_in_its_sphere_in_HSE06": {"s": 0.015, "p": 0.014, "d": 0.004}, "isotropic_a_MHz": {"HSE06": 242, "DD-PBE0": 256, "r²SCAN": 258, "PBEsol": 261, "PBEsol on the mesh": 230}, "axial_b_MHz": {"HSE06": 7.17, "DD-PBE0": 6.71, "r²SCAN": 7.5, "PBEsol": 5.94, "PBEsol on the mesh": 6.03}, "principal_values_in_HSE06_MHz": [257, 237, 234], "axis_of_b_in_HSE06": "0.39 -0.39 0.83"}, {"nucleus": "³¹P", "count": 3, "place_Å": "4.15 1.30 4.16", "from_the_nearest_atom_with_the_most_spin_Å": 6.02, "neighbours": "4 Ga at 2.35 to 2.37 Å", "spin_on_each_atom": {"HSE06": 0.018, "DD-PBE0": 0.02, "r²SCAN": 0.022, "PBEsol": 0.021, "PBEsol on the mesh": 0.021}, "spin_in_its_sphere_in_HSE06": {"s": 0.004, "p": 0.008}, "isotropic_a_MHz": {"HSE06": 75.3, "DD-PBE0": 85.7, "r²SCAN": 90.6, "PBEsol": 102, "PBEsol on the mesh": 88.8}, "axial_b_MHz": {"HSE06": 5.19, "DD-PBE0": 5.41, "r²SCAN": 5.67, "PBEsol": 5.27, "PBEsol on the mesh": 5.91}, "principal_values_in_HSE06_MHz": [85.7, 70.5, 69.7], "axis_of_b_in_HSE06": "0.58 0.56 0.58"}, {"nucleus": "³¹P", "count": 1, "place_Å": "-1.35 1.35 -1.34", "from_the_nearest_atom_with_the_most_spin_Å": 2.33, "neighbours": "1 Tc at 2.33 Å and 3 Ga at 2.34 Å", "spin_on_each_atom": {"HSE06": 0.068, "DD-PBE0": 0.075, "r²SCAN": 0.076, "PBEsol": 0.079, "PBEsol on the mesh": 0.082}, "spin_in_its_sphere_in_HSE06": {"s": 0.002, "p": 0.017, "d": 0.003}, "isotropic_a_MHz": {"HSE06": 40.3, "DD-PBE0": 37.7, "r²SCAN": 47.6, "PBEsol": 35.3, "PBEsol on the mesh": 28.1}, "axial_b_MHz": {"HSE06": 12.9, "DD-PBE0": 16.1, "r²SCAN": 16.3, "PBEsol": 18.3, "PBEsol on the mesh": 20.4}, "principal_values_in_HSE06_MHz": [66.2, 27.4, 27.4], "axis_of_b_in_HSE06": "0.58 -0.58 0.58"}, {"nucleus": "³¹P", "count": 3, "place_Å": "-4.05 4.05 -1.31", "from_the_nearest_atom_with_the_most_spin_Å": 5.88, "neighbours": "4 Ga at 2.35 to 2.36 Å", "spin_on_each_atom": {"HSE06": 0.008, "DD-PBE0": 0.009, "r²SCAN": 0.009, "PBEsol": 0.011, "PBEsol on the mesh": 0.011}, "spin_in_its_sphere_in_HSE06": {"s": 0.002, "p": 0.003}, "isotropic_a_MHz": {"HSE06": 49.7, "DD-PBE0": 56.1, "r²SCAN": 55.7, "PBEsol": 66.7, "PBEsol on the mesh": 54.9}, "axial_b_MHz": {"HSE06": 2.02, "DD-PBE0": 2.22, "r²SCAN": 2.16, "PBEsol": 2.44, "PBEsol on the mesh": 3.1}, "principal_values_in_HSE06_MHz": [53.7, 48.4, 47.0], "axis_of_b_in_HSE06": "0.49 -0.49 0.72"}, {"nucleus": "³¹P", "count": 3, "place_Å": "1.38 -1.38 -1.20", "from_the_nearest_atom_with_the_most_spin_Å": 2.29, "neighbours": "1 Tc at 2.29 Å and 3 Ga at 2.34 to 2.37 Å", "spin_on_each_atom": {"HSE06": 0.026, "DD-PBE0": 0.029, "r²SCAN": 0.028, "PBEsol": 0.033, "PBEsol on the mesh": 0.034}, "spin_in_its_sphere_in_HSE06": {"s": -0.002, "p": -0.011, "d": 0.01}, "isotropic_a_MHz": {"HSE06": -42.1, "DD-PBE0": -31.4, "r²SCAN": -36.6, "PBEsol": -19.9, "PBEsol on the mesh": -16.7}, "axial_b_MHz": {"HSE06": 1.38, "DD-PBE0": 0.47, "r²SCAN": 0.66, "PBEsol": -0.6, "PBEsol on the mesh": -0.71}, "principal_values_in_HSE06_MHz": [-43.6, -43.4, -39.3], "axis_of_b_in_HSE06": "0.71 0.71 0.00"}, {"nucleus": "⁶⁹Ga", "count": 3, "caution": "Some of these results are doubtful; see the notes after them.", "place_Å": "-2.68 2.68 0.04", "from_the_nearest_atom_with_the_most_spin_Å": 3.79, "neighbours": "4 P at 2.34 to 2.36 Å", "spin_on_each_atom": {"HSE06": 0.005, "DD-PBE0": 0.006, "r²SCAN": 0.003, "PBEsol": 0.008, "PBEsol on the mesh": 0.008}, "spin_in_its_sphere_in_HSE06": {"s": -0.002, "p": -0.004, "d": 0.004}, "isotropic_a_MHz": {"HSE06": -27.0, "DD-PBE0": -19.9, "r²SCAN": -35.3, "PBEsol": -12.3, "PBEsol on the mesh": -7.31}, "axial_b_MHz": {"HSE06": -1.75, "DD-PBE0": -1.37, "r²SCAN": -2.07, "PBEsol": -0.89, "PBEsol on the mesh": -0.85}, "principal_values_in_HSE06_MHz": [-30.5, -26.3, -24.3], "axis_of_b_in_HSE06": "-0.57 0.57 0.59", "notes_on_the_results": {"caution": ["Between the one k-point and the mesh, PBEsol differs by over a third in this shell's largest hyperfine coupling, so every method is rough there."]}}, {"nucleus": "⁶⁹Ga", "count": 6, "place_Å": "-2.63 -0.08 2.75", "from_the_nearest_atom_with_the_most_spin_Å": 3.81, "neighbours": "4 P at 2.37 Å", "spin_on_each_atom": {"HSE06": 0.004, "DD-PBE0": 0.004, "r²SCAN": 0.005, "PBEsol": 0.005, "PBEsol on the mesh": 0.005}, "spin_in_its_sphere_in_HSE06": {"s": 0.002, "p": 0.002}, "isotropic_a_MHz": {"HSE06": 25.5, "DD-PBE0": 26.5, "r²SCAN": 32.2, "PBEsol": 25.7, "PBEsol on the mesh": 27.7}, "axial_b_MHz": {"HSE06": 1.02, "DD-PBE0": 0.97, "r²SCAN": 1.23, "PBEsol": 0.91, "PBEsol on the mesh": 0.94}, "principal_values_in_HSE06_MHz": [27.6, 24.8, 24.2], "axis_of_b_in_HSE06": "-0.20 0.47 0.86"}], "agreement_between_methods": {"about": "Each is against HSE06. The overlap is 1 − Σ|s − s′|/Σ(|s| + |s′|) over all atoms, and is 1 where their spins are the same. The counts and the mean are over the shells above that have a principal value of 5 MHz or more in HSE06, and the mean is of the changes' sizes, in the principal value whose axis lies nearest to that of HSE06's largest.", "DD-PBE0": {"overlap_of_the_atoms'_spins": 0.94, "shells_with_the_same_sign_of_a": "8 of 8", "same_strongest_shell": true, "mean_change_in_the_largest_principal_value_percent": 13}, "r²SCAN": {"overlap_of_the_atoms'_spins": 0.94, "shells_with_the_same_sign_of_a": "8 of 8", "same_strongest_shell": true, "mean_change_in_the_largest_principal_value_percent": 16}, "PBEsol": {"overlap_of_the_atoms'_spins": 0.86, "shells_with_the_same_sign_of_a": "8 of 8", "same_strongest_shell": true, "mean_change_in_the_largest_principal_value_percent": 28}}, "host_crystal": {"space_group": "F-43m", "primitive_cell_Å": ["2.7260 -2.7260 0.0000", "-2.7260 0.0000 -2.7260", "2.7260 2.7260 0.0000"], "supercell_matrix": [[-3, -6, -3], [-3, 0, 3], [-3, 0, -3]], "nearest_image_Å": 16.4}, "run_times": ["a rough start in PBEsol or PBEsol+U, an HSE06 relaxation, and the couplings in HSE06 and then in the three other methods, and in PBEsol on a mesh, in VASP (216 atoms): 20,656 s on 32 vCPUs (AMD EPYC)."]}